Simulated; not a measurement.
{"formula": "Ti4CoIr3", "space_group": "I4/mmm", "property": "Mössbauer parameters", "of": {"nucleus": "193Ir"}, "method": {"name": "r²SCAN", "program": "dft", "known_error": "These runs use the DFT code's usual PAW data, as the ground state did."}, "notes": ["The hyperfine field rests on the calculated magnetic order, leaves out its orbital and dipolar parts, which can be as large, and isn't given as a value. It has hardly been tested at this nucleus, and may be several times off.", "Spin–orbit coupling is left out, which can move the gradients at and beside Ir. In our tests it moved some heavy elements' by next to nothing, and Bi's in Bi₂Se₃ by over half.", "The gradients are those of the magnetic state, whose order, uneven filling of the orbitals or slight distortion can give a site a gradient or an asymmetry that the structure's symmetry forbids.", "The remaining notes are on the crystal's structure and ground state.", "r²SCAN puts the magnetic metals Cr, Fe and Co too low in energy beside many of their compounds, so one that has been made can seem unstable, most of all where that element is among its competing phases.", "r²SCAN can give a metal moments that are too large, or that the real one lacks, and can choose the wrong order."], "caution": "The crystal's structure or ground state is in some doubt; see the notes after the results.", "structure": {"cell": {"a": 4.373, "c": 12.243}, "sites": [["Ti", "8g", 0, 0.5, 0.1226], ["Co", "2a", 0, 0, 0], ["Ir", "2b", 0, 0, 0.5], ["Ir", "4e", 0, 0, 0.2394]], "relaxed_in": "r²SCAN", "starting_structure": "a calculated one from the Alexandria database"}, "values": {"sites": {"Ir1": {"isomer_shift_mm_per_s": 2.23, "quadrupole_splitting_mm_per_s": 3.12, "Vzz_1e21_V_per_m2": 20.3, "asymmetry": 0.0, "Vzz_axis": "along c", "contact_hyperfine_field_T": null}, "Ir2": {"isomer_shift_mm_per_s": 1.6, "quadrupole_splitting_mm_per_s": -1.47, "Vzz_1e21_V_per_m2": -9.54, "asymmetry": 0.0, "Vzz_axis": "along c", "contact_hyperfine_field_T": null}}, "mean_isomer_shift_mm_per_s": 1.81}, "ground_state": {"method": "r²SCAN", "program": "dft", "energy_above_hull_meV_per_atom": 27, "magnetic_order": "antiferromagnetic", "kind_of_order_is_decided_in_this_method": false}, "notes_on_the_results": {"notes": ["The parameters are for atoms at rest. Velocities are for the γ ray of 73 keV. The splitting has the sign of eQVzz, for the ground level's tabulated quadrupole moment Q of +751 mb (Stone, IAEA, INDC(NDS)-0833, 2021). A site's number counts its element's sites in the structure's order.", "At Ir1 the calculation gives a contact hyperfine field of zero.", "At Ir2 the calculation gives a contact hyperfine field of size 28.7 T.", "By Löwdin's projections in the DFT code, Ir1's d orbitals hold 7.96 electrons, and dxy + dx²−y² − (dxz + dyz)/2 − dz² is +0.01, with z along the axis of Vzz; Ir2's d orbitals hold 8.02 electrons, and dxy + dx²−y² − (dxz + dyz)/2 − dz² is −0.01, with z along the axis of Vzz. These counts move charge from anions to cations, so they compare only between sites with like neighbours, and to about 0.03 electron. A positive imbalance makes Vzz more positive, but uneven p orbitals, which aren't counted, often outweigh it.", "The isomer shift is against Ir metal, from the density at the nucleus by a straight line that is fitted to the measured shifts of 7 sites. So few sites make the known error itself unsure, and five of them are complex ions, which we calculated in salts of our own choice.", "The remaining notes are on the crystal's structure and ground state.", "The magnetic order is undecided, since the lowest states are too close to rank with confidence."]}, "run_times": {"this_property": ["r²SCAN single point with electric field gradients (16 atoms, 972 k-points, spin-polarised): 3.0 min on 16 vCPUs (Intel Xeon).", "r²SCAN single point with electric field gradients on a coarser k-mesh as a check (16 atoms, 480 k-points, spin-polarised): 1.8 min on 16 vCPUs (Intel Xeon).", "r²SCAN single point (16 atoms, 400 k-points, spin-polarised): 58 s on 16 vCPUs (AMD EPYC).", "Together these used 92 vCPU-minutes."]}}